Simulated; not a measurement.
{"formula": "Sr6Co3ScO12", "space_group": "P1", "property": "effective masses", "method": {"name": "r²SCAN+U without spin–orbit coupling or phonons, as the bare bands' conductivity masses, averaged over each edge's carriers at 300 K", "program": "The DFT code and BoltzTraP2 26.3.1"}, "notes": ["A carrier's mass is the harmonic mean over directions.", "The distance to the next band is the least at one k-point, among the states within 0.1 eV of the edge.", "The moments are held in their order, which a real crystal may have lost at 300 K. Another order, even of nearly the same energy, can halve or double a heavy mass.", "Values are capped at 50 mₑ. A heavier mass is only rough, and the interpolation's noise can make it far too light.", "These masses can depend strongly on the U, and with the same U two codes differed by a quarter in one of our tests. Real carriers in such a crystal may hop as small polarons, which are left out.", "The remaining notes are on the crystal's structure and ground state.", "In our tests on oxides, the gap in r²SCAN with a U missed measured ones by 0.5 eV on average, and was about as often too wide as too narrow.", "r²SCAN+U can choose the wrong magnetic order, or give one to a crystal that really has none.", "With a U, an order of the d orbitals can distort a crystal far more than it really does."], "caution": "Some of these results are doubtful; see the notes after them.", "structure": {"cell": {"a": 6.563, "b": 6.576, "c": 6.587, "alpha": 93.36, "beta": 93.43, "gamma": 93.48}, "sites": [["Sr", "1a", 0, 0, 0], ["Sr", "1a", 0.1294, 0.8692, 0.5035], ["Sr", "1a", 0.3663, 0.3647, 0.266], ["Sr", "1a", 0.4982, 0.2353, 0.7648], ["Sr", "1a", 0.6316, 0.7346, 0.6346], ["Sr", "1a", 0.8701, 0.4957, 0.1319], ["Co", "1a", 0.2476, 0.6141, 0.8838], ["Co", "1a", 0.752, 0.1164, 0.3846], ["Co", "1a", 0.9969, 0.3717, 0.6306], ["Sc", "1a", 0.4996, 0.8657, 0.134], ["O", "1a", 0.0316, 0.2066, 0.3488], ["O", "1a", 0.1568, 0.3349, 0.9172], ["O", "1a", 0.2143, 0.7084, 0.1668], ["O", "1a", 0.2752, 0.5183, 0.6035], ["O", "1a", 0.3427, 0.8975, 0.8473], ["O", "1a", 0.4678, 0.0234, 0.4205], ["O", "1a", 0.5319, 0.5798, 0.9759], ["O", "1a", 0.6564, 0.1519, 0.1018], ["O", "1a", 0.7224, 0.3972, 0.4798], ["O", "1a", 0.7849, 0.8328, 0.2919], ["O", "1a", 0.8452, 0.0866, 0.6641], ["O", "1a", 0.9672, 0.6483, 0.7919]], "relaxed_in": "r²SCAN+U (U = 2.3 eV on Co)", "starting_structure": "a guess, made by putting other elements into another crystal's structure, and relaxing or resizing it with learned potentials"}, "values": {"electron_mass_mₑ": "over 50", "electron_masses_by_direction_mₑ": {"at 20° from [011]": "over 50", "at 21° from [01−1]": "over 50", "normal to the bc plane": "over 50"}, "electron_density_of_states_mass_mₑ": 18, "effective_density_of_conduction_states_at_300_K_per_cm3": 1.9e+21, "distance_to_the_next_conduction_band_of_its_spin_eV": 0.36, "hole_mass_mₑ": 11, "hole_masses_by_direction_mₑ": {"at 6° from the normal to the ab plane": 5.8, "at 5° from b": 11, "normal to the bc plane": "over 50"}, "hole_density_of_states_mass_mₑ": 6.9, "effective_density_of_valence_states_at_300_K_per_cm3": 4.5e+20, "distance_to_the_next_valence_band_of_its_spin_eV": 0.01}, "ground_state": {"method": "r²SCAN+U", "program": "dft", "energy_above_hull_meV_per_atom": 1, "magnetic_order": "antiferromagnetic", "kind_of_order_is_decided_in_this_method": false}, "notes_on_the_results": {"notes": ["Electrons: 52 mₑ at 20° from [011], 280 at 21° from [01−1] and 70000 normal to the bc plane, with a harmonic mean of 130. Their density-of-states mass, with all bands and valleys, is 17.9 mₑ. At the edge's own wavevector, the next band of its spin lies 0.39 eV higher. Among the states within 0.1 eV of the edge, that vertical distance falls to about 0.36 eV.", "Holes: 5.76 mₑ at 6° from the normal to the ab plane, 10.7 at 5° from b and 65 normal to the bc plane, with a harmonic mean of 10.6. Their density-of-states mass, with all bands and valleys, is 6.89 mₑ. At the edge's own wavevector, the next band of its spin lies 0.11 eV lower. Among the states within 0.1 eV of the edge, that vertical distance falls to about 0.01 eV.", "The gap of these bands, 1.68 eV, is well under HSE06's, 2.83, but HSE06 can overstate the gaps of such compounds, so either may be the nearer.", "The magnetic cell is twice as large as the crystal's primitive cell. That folds the bands, so the next band can be the same one, brought from another wavevector.", "The remaining notes are on the crystal's structure and ground state.", "The crystal's structure is within 0.1 Å of space group R32.", "The crystal's relaxation began in space group R32 with 22 atoms in the primitive cell, and didn't keep that symmetry."], "on_the_method": {"known_error": "We have no test on magnets or on bands as narrow as its electrons' and holes', whose masses depend strongly on the functional and the U, and whose real carriers often hop as small polarons."}}, "run_times": {"this_property": ["r²SCAN+U single point with band energies, 6 runs (44 atoms, 64 k-points, spin-polarised): from 6.0 min (bands at 51 k-points) to 8.8 min (bands at 237 k-points) on 16 vCPUs (AMD EPYC), summing to 45 min.", "BoltzTraP2, band interpolation and Boltzmann transport (44 atoms, 28 bands, 260 irreducible k-points): 8 s on 4 vCPUs (AMD EPYC).", "Together these used 12 vCPU-hours."]}}